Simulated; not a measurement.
{"formula": "V4O9", "space_group": "C2/m", "property": "relaxed structure and formation energy", "method": {"name": "r²SCAN+U (U = 1 eV on V)", "program": "dft", "known_error": "On oxides and halides with a U in our tests, it missed measured formation enthalpies by 0.03 eV per atom and volumes by 1% on average. Its competing phases and elements may have used any of our builds. Put on one zero, their energies agreed within 0.13 meV per atom in nine of ten, but about one magnetic run in fifty ended in another state."}, "notes": ["DFT took every step of the relaxation. No distortion of lower symmetry was looked for, except any that an order of spins or orbitals brings, so the crystal may be unstable against one.", "The hull is built from a list of measured and predicted phases of these elements, in the same method. Most of those were relaxed by a learned potential and then loosely by DFT, which in a few left the potential's cell as it was.", "The energies of the metals with a U, and of O₂, F₂ and Cl₂, each have a shift that is fitted to measured formation enthalpies.", "A label such as V1 counts that element's sites, in the structure's order.", "The formation energy is relative to V's fitted energy and O₂'s fitted energy.", "In our tests on six oxides and oxyhalides of Ti or V with one d electron, the gap in r²SCAN with a U was 0.1 to 0.7 eV too narrow in three, but about 0.8 too wide in the three whose measured gaps are only 0.1 to 0.2 eV.", "r²SCAN+U can choose the wrong magnetic order, or give one to a crystal that really has none.", "A U can give moments to a compound with one d electron that really has none, as it does the metal SrVO₃, and VO₂, whose ions really pair.", "With a U, an order of the d orbitals can distort a crystal far more than it really does."], "caution": "Some of these results are doubtful; see the notes after them.", "structure": {"cell": {"a": 8.198, "b": 10.354, "c": 16.524, "beta": 90.28}, "sites": [["V", "4i", 0.1406, 0, 0.3479], ["V", "4i", 0.1555, 0, 0.1069], ["V", "4i", 0.2105, 0, 0.578], ["V", "4i", 0.2222, 0, 0.8767], ["V", "8j", 0.0175, 0.2874, 0.6488], ["V", "8j", 0.0195, 0.2855, 0.8535], ["O", "4i", 0.1207, 0, 0.2512], ["O", "4i", 0.1837, 0, 0.4821], ["O", "4i", 0.1894, 0, 0.0118], ["O", "4i", 0.2419, 0, 0.7809], ["O", "8j", 0.0332, 0.1236, 0.8859], ["O", "8j", 0.0394, 0.1224, 0.6191], ["O", "8j", 0.0402, 0.2859, 0.25], ["O", "8j", 0.1188, 0.3655, 0.094], ["O", "8j", 0.1259, 0.3688, 0.4031], ["O", "8j", 0.1961, 0.3618, 0.6426], ["O", "8j", 0.1996, 0.36, 0.8592]], "relaxed_in": "r²SCAN+U (U = 1 eV on V)", "before_relaxation": {"source": "a calculated one from the Materials Project", "space_group": "Cmcm", "cell": {"a": 10.799, "b": 8.702, "c": 15.163}, "sites": [["V", "8f", 0, 0.1776, 0.1262], ["V", "8f", 0, 0.1917, 0.6322], ["V", "16h", 0.2128, 0.4967, 0.1146], ["O", "4c", 0, 0.1682, 0.25], ["O", "4c", 0, 0.8185, 0.25], ["O", "8e", 0.2942, 0, 0], ["O", "8f", 0, 0.189, 0.0082], ["O", "16h", 0.1236, 0.0096, 0.6325], ["O", "16h", 0.1317, 0.3373, 0.6396], ["O", "16h", 0.1366, 0.3362, 0.1427]]}}, "values": {"formation_energy_eV_per_atom": -2.374, "energy_above_hull_meV_per_atom": 1, "band_gap_eV": 1.2, "gap_is_direct": false, "least_direct_gap_eV": 1.22, "density_g_per_cm3": 3.29, "volume_Å3_per_atom": 13.49, "magnetic_order": "ferromagnetic", "kind_of_order_is_decided_in_this_method": false, "net_moment_μB_per_formula_unit": 2.0, "dimensions_of_bonding": 3, "is_polar": false, "nearest_neighbours_Å": {"V–O": 1.59}, "neighbours": {"V1 and V4": "6 O (1 at 1.59 to 1.60 and 5 at 1.96 to 2.25 Å) [VO₆ octahedron, uneven bonds, angles 78 to 101°]", "V2": "6 O (1 at 1.60, 4 at 1.95 to 2.01 and 1 at 2.40 Å) [VO₆ octahedron, uneven bonds, angles 78 to 101°]", "V3": "5 O (1 at 1.60, 2 at 1.93 and 2 at 2.01 Å) [VO₅ square pyramid]", "V5 and V6": "4 O at 1.65 to 1.79 Å [VO₄ tetrahedron, angles 106 to 114°]", "O1, O2 and O3": "2 V (1 at 1.60 and 1 at 2.24 to 2.40 Å) (167 to 179° apart)", "O4": "1 V at 1.59 Å", "O5 and O6": "3 V (1 at 1.76 to 1.79 and 2 at 2.01 to 2.02 Å)", "O7": "2 V at 1.74 and 1.78 Å (148° apart)", "O8, O9 and O11": "2 V (1 at 1.65 to 1.68 and 1 at 1.93 to 1.97 Å) (133 to 157° apart)", "O10": "2 V at 1.66 and 1.96 Å (159° apart)"}, "shortest_distances_of_other_pairs_Å": {"V–V": 3.11}, "lowest_mixture_of_other_formulas": [{"formula": "V3O7", "space_group": "C2/c", "share_of_atoms": 0.513, "formation_energy_eV_per_atom": -2.347, "structure_is_from": "the Materials Project"}, {"formula": "V6O13", "space_group": "C2/m", "share_of_atoms": 0.487, "formation_energy_eV_per_atom": -2.405, "structure_is_from": "the Materials Project"}], "energy_above_that_mixture_meV_per_atom": 1}, "measured": ["Measured on V4O9 (orthorhombic, Pnma): density 3.77 g/cm³ (X-ray density).", "Measured on V4O9 (Pnma): volume 11.76 Å³/atom (diffraction)."], "notes_on_the_results": {"notes": ["The crystal's relaxation began in space group Cmcm with 52 atoms in the primitive cell, and didn't keep that symmetry.", "Through its 4 to 6 O, each V shares an edge with 0 to 1 V, and corners with 5 to 6 V (V–O–V 117 to 179°).", "The strongest bonds, judged by their lengths, form a three-dimensional network, which would be layers without the V–O bonds of 2.25 Å or more.", "Another structure of this formula, a measured one (COD 1528207) in space group Pnma, lies 8 meV per atom above the crystal.", "The magnetic order is undecided, since the lowest states are too close to rank with confidence.", "The gap depends on the order: in r²SCAN+U and on the same k-points, another state, with opposed spins and no net moment, has a gap that is 0.08 eV wider.", "Occupations of the d shells' natural orbitals, out of 1 for each spin, with U = 1 eV on V: V1, majority 0.94, 0.37, 0.31, 0.30, 0.23 and minority 0.32, 0.23 × 3, 0.08; V4, majority 0.94, 0.38, 0.31, 0.30, 0.23 and minority 0.33, 0.24, 0.23, 0.22, 0.08; V2, majority 0.95, 0.36, 0.30 × 2, 0.24 and minority 0.31, 0.23 × 3, 0.08; V3, majority 0.95, 0.35, 0.31, 0.30, 0.23 and minority 0.30, 0.24 × 2, 0.22, 0.08. Other sites are left out.", "The electrons with a U may settle in several states, and this is the lowest that a search found in this cell. The orbitals with a U have less symmetry than the starting structure, and the atoms were free to follow.", "The band gap runs from the top of the valence bands at Γ in the majority spin to the bottom of the conduction bands at Γ in the other. The least direct gap within one spin lies at Γ."]}, "run_times": {"relaxation_and_ground_state": ["The learned potential PET-OMat, first guess at the structure, which DFT may not use (52 atoms): 11 s on 4 vCPUs (Intel Xeon).", "r²SCAN+U single point, 287 runs: from 9 s (52 atoms, 30 k-points, light settings) to 6.7 min (104 atoms, 18 k-points, spin-polarised, light settings) on 16 vCPUs, summing to 3.9 h.", "r²SCAN+U search for the lowest filling of the orbitals (52 atoms, 9 k-points, spin-polarised, light settings): 3.9 min on 4 vCPUs (Intel Xeon).", "r²SCAN+U search for the lowest filling of the orbitals, 5 runs (52 atoms, 9 k-points, spin-polarised, light settings): 25 s to 6.1 min each on 16 vCPUs (AMD EPYC), summing to 13 min.", "r²SCAN+U single point, 30 runs (spin-polarised): from 40 s (52 atoms, 16 k-points) to 10 min (104 atoms, 16 k-points, light settings) on 16 vCPUs, summing to 92 min.", "r²SCAN+U relaxation, 67 runs (spin-polarised): from 31 s (52 atoms, 30 k-points, 2 steps) to 23 min (104 atoms, 20 k-points, 8 steps) on 16 vCPUs, summing to 3.2 h.", "r²SCAN+U relaxation (52 atoms, 30 k-points, spin-polarised, 9 steps): 13 min on 16 vCPUs (AMD EPYC).", "r²SCAN+U relaxation, unconverged (52 atoms, 30 k-points, spin-polarised, 30 steps): 42 min on 16 vCPUs (AMD EPYC).", "r²SCAN+U single point with band energies, 2 runs (52 atoms, 60 k-points, spin-polarised): 72 s (bands at 5 k-points) and 2.4 min (bands at 50 k-points) on 16 vCPUs (AMD EPYC).", "Together these used 157 vCPU-hours."]}}